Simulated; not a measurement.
{"material": "3 layers of H-MoTe₂, stacked as AbA BaB AbA", "series": ["3 layers of H-MoTe₂: the stacking changes"], "method": "Plane-wave PAW DFT in VASP, with static nuclei and a dipole correction, for a free-standing stack. It's relaxed in r²SCAN+rVV10 at 380 eV and 12×12 k-points, and again in each of rev-vdW-DF2, optB86b-vdW and LDA, on that method's own lattice. The lattice is the lone layer's. HSE06-D3(BJ) gives single points on the r²SCAN+rVV10 structures, at 350 eV and 9×9 k-points. Levels are generalised Kohn–Sham ones, on the mesh and the lines of symmetry, or for HSE06 on its mesh and at the main method's edges and valleys. Spin–orbit coupling is left out unless it's named, and starts with spin were tried in r²SCAN+rVV10. Each layer's type of structure is assumed, and it may never have been made in that form. The stacking is chosen, and keeps its threefold symmetry. It needn't be the lowest. The FFT grids are set by hand, so that compared runs share them, and VASP warns wherever one is under its accurate size.", "definitions": "A stacking's letters are its planes' sites from the bottom, with capitals for the anions and a space between layers. Two layers are parallel if the sites run the same way from the first plane of each to its second. The binding energy is against the layers alone on the same lattice, per area of one interface, and a spacing is between the facing planes of atoms. The potential's step is the electrostatic potential in the vacuum above less that below, and so is positive where the dipole points up. An electron's vacuum level is that much higher below than above. The polarisation is the dipole per area, which is ε₀ times the step. The moved electrons are those that cross the middle of a gap as the layers are put together.", "known_errors": ["Against measurements, r²SCAN+rVV10's mean absolute error, as a share of their mean, is 16% for the steps of BN's and four dichalcogenides' parallel stacks of 2 to 6 layers (chiefly Wang et al., arXiv:2108.07659, and Cao et al., arXiv:2407.20303; 14 values, mostly too low; 18% in changes between like cases, with 13 of 16 the right way; mark met); 0.3% for hexagonal layers' lattice constants, against their bulk crystals' (11 values, mostly too high; 2.2% in changes between like cases, with 53 of 53 the right way; mark met); 1.6% for the distances between layers' middles, against their bulk crystals' (13 values, mostly too high; 3.4% in changes between like cases, with 67 of 67 the right way; mark met). The marks are our own, and were set beforehand.", "r²SCAN+rVV10's steps are 10% off measured ones in bilayers and 20% in thicker stacks, for BN and dichalcogenides. It puts MoS₂'s above those of WS₂, MoSe₂ and WSe₂, where the one study of all four puts it lowest.", "The LDA has no long-range dispersion. Its binding energies in an early sample of bilayers differ from r²SCAN+rVV10's by 34% (144 cases, mostly below, and 50% at worst).", "Band edges and gaps weren't checked against measurements. These methods' gaps, HSE06's included, are usually under a free layer's quasiparticle gap."], "layers": [{"layer": "H-MoTe₂", "structure": "trigonal prismatic (H)", "r²SCAN+rVV10": {"own_lattice_constant_A": 3.536, "strain_percent": 0.0, "size_of_its_own_step_V": 0.0}}], "each_layer_against_the_one_below": ["antiparallel", "antiparallel"], "lattice_constant_A": {"r²SCAN+rVV10": 3.536, "LDA": 3.465}, "spacings_from_the_bottom_A": {"r²SCAN+rVV10": [3.528, 3.528], "LDA": [3.287, 3.287]}, "potential's_step_mV": {"r²SCAN+rVV10": 0.0, "LDA": 0.0, "HSE06-D3(BJ)": 0.0}, "methods_agree_on_its_sign": "too small to tell", "polarisation_pC_per_m": {"r²SCAN+rVV10": 0.0, "LDA": 0.0, "HSE06-D3(BJ)": 0.0}, "rise_of_the_mean_potential_at_the_atoms_from_each_layer_to_the_next_mV": {"r²SCAN+rVV10": [6.5, -6.5], "LDA": [13.4, -13.4], "HSE06": [8.6, -8.6]}, "electrons_moved_up_across_each_gap_1e12_per_cm2": {"r²SCAN+rVV10": [-0.12, 0.12]}, "gap_eV": {"r²SCAN+rVV10": 1.036, "LDA": 0.78, "HSE06": 1.36}, "valence_and_conduction_edges_against_the_vacuum_above_eV": {"r²SCAN+rVV10": [-5.005, -3.969], "LDA": [-4.986, -4.206], "HSE06": [-5.15, -3.79]}, "their_places": {"r²SCAN+rVV10": ["Γ, with 20%, 60% and 20% on the layers from the bottom", "0.60 of the way from Γ to K, with 25%, 50% and 25% on the layers from the bottom"], "HSE06": ["K, with 28%, 44% and 28% on the layers from the bottom", "0.60 of the way from Γ to K, with 25%, 50% and 25% on the layers from the bottom"]}, "r²SCAN+rVV10_structure": {"cell_A": [[3.0624, -1.7681, 0.0], [3.0624, 1.7681, 0.0], [0.0, 0.0, 32.0]], "fractional_positions": {"Te": "0.0000 0.0000 0.2211; 0.0000 0.0000 0.3335; 0.3333 0.3333 0.4438; 0.3333 0.3333 0.5562; 0.0000 0.0000 0.6665; 0.0000 0.0000 0.7789", "Mo": "0.3333 0.3333 0.2773; 0.0000 0.0000 0.5000; 0.3333 0.3333 0.7227"}}, "run_times": ["r²SCAN+rVV10 relaxation in VASP, 3 runs (3 atoms): 48 to 120 s each on 8 vCPUs (AMD EPYC, Intel Xeon).", "r²SCAN+rVV10 relaxation in VASP (9 atoms): 308 s on 16 vCPUs (AMD EPYC).", "r²SCAN+rVV10 single point and bands in VASP (9 atoms): 221 s on 16 vCPUs (AMD EPYC).", "rev-vdW-DF2 relaxation in VASP, 3 runs (3 to 9 atoms): 64 to 337 s each on 8 vCPUs (AMD EPYC).", "rev-vdW-DF2 single point and bands in VASP (9 atoms): 130 s on 16 vCPUs (AMD EPYC).", "rev-vdW-DF2 single point and bands with spin–orbit coupling in VASP (9 atoms): 422 s on 32 vCPUs (AMD EPYC).", "optB86b-vdW relaxation in VASP, 3 runs (3 to 9 atoms): 65 to 691 s each on 8 vCPUs (AMD EPYC).", "optB86b-vdW single point and bands in VASP (9 atoms): 112 s on 16 vCPUs (Intel Xeon).", "LDA relaxation in VASP, 3 runs (3 to 9 atoms): 40 to 210 s each on 8 vCPUs (AMD EPYC, Intel Xeon).", "LDA single point and bands in VASP (9 atoms): 181 s on 16 vCPUs (AMD EPYC).", "r²SCAN+rVV10 single points with spin in VASP (9 atoms): 489 s on 16 vCPUs (AMD EPYC).", "r²SCAN+rVV10 single points of the layers, together and alone, in VASP (9 atoms): 219 s on 16 vCPUs (AMD EPYC).", "HSE06-D3(BJ) single point in VASP (9 atoms): 2,524 s on 32 vCPUs (AMD EPYC)."]}